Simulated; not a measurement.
{"subject": "Diffusion of one W adatom on Ta(110) under 1.5% of biaxial compression", "series": ["Adatoms on Ta(110) under 1.5% of biaxial compression, in which the adatom changes", "W adatoms on Ta(110), under strain, in which the biaxial strain changes"], "substrate": "The cell has Ta₆₄ and one adatom, in 11.24 × 11.24 Å at 109°, and is 22.5 Å high. It was cut from the bcc crystal (a = 3.294 Å in r²SCAN+rVV10), with close-packed rows along x, and its lowest 32 atoms are held. The clean slab was relaxed in each semilocal method, also from one random shake, which found nothing lower by over 0.02 eV. No other reconstruction was tried, whatever the real face does.", "method": {"r²SCAN+rVV10": "Plane-wave PAW in the DFT code, with a cutoff of 450 eV (the middle of a smooth one), 3 × 3 k-points centred on Γ, Gaussian smearing of 0.15 eV extrapolated to zero, and a dipole correction. Spin is collinear, with a free moment. Each site and saddle is converged to 0.03 eV/Å on DFT's own forces, and each saddle's DFT curvature along its path is negative or nearly zero, unless a doubt says otherwise. Forces had an SCF tolerance of 1e-6 eV an atom, which is looser than the default. Each energy had the default, and the program's search for lower electronic states.", "PBEsol": "Converged in the same way at its own lattice constant (-0.4%), with a cutoff of 420 eV. Its points began at r²SCAN+rVV10's, and it had no search of its own for other sites or paths.", "RPBE": "Converged in the same way at its own lattice constant (+1.4%), with a cutoff of 420 eV. Its points began at r²SCAN+rVV10's, and it had no search of its own for other sites or paths.", "search": "The learned potential PET-MAD-S v1.6.0 and then PET-OMAD-S v1.0.0, corrected to this case's 12 r²SCAN+rVV10 points, proposed the structures. From 6 unlike places it found 1 site and traced 2 paths between sites, and 1 exchange with one surface atom, of which DFT followed the lowest if it came within about 0.6 eV of the hops. Every energy here is DFT's, but which sites a saddle joins, and the stability of each point in other directions, rest on that corrected potential. An exchange that DFT didn't follow can still end far below the adatom's lowest site.", "left_out": "The energies have no zero-point or thermal part, and no spin–orbit coupling. The cell is neutral, and the surface has no defects but those named."}, "known_errors": ["No measurement on a strained, capped, alloyed or partly covered metal was compared. Against 87 measured barriers on flat faces, mostly of metals, r²SCAN+rVV10's median error is 26% (0.08 eV), more often too high than too low, which misses our mark of 20%. Between cases that share an adatom or a substrate and differ by over 0.1 eV, it has the right order in 169 of 186 pairs, with a mean error of 47% of the mean difference. The measurements have errors too, and those of different laboratories sometimes differ severalfold. On the 67 that all three have, the median errors are 25% in r²SCAN+rVV10, 26% in PBEsol and 19% in RPBE.", "Against 26 measured adsorption energies of metal atoms, nearly all on metals, r²SCAN+rVV10's median error is 26% (0.53 eV; always guessing the measured median gives 15%), and it binds too strongly in 21. That misses our mark of 10%.", "A harder search from other starts, begun on another potential, was made for 24 random cases of this sort. It changed none of 31 barriers by over 0.03 eV, and 2 more had a value in only one of the searches. Rearranged structures are only met by chance, and it met one over 0.1 eV below the usual search's lowest in 1 of those cases. In one its lowest site was 1.6 eV (20%) higher.", "In 15 random cases on flat metals, two more layers with a finer k-mesh and more vacuum changed barriers by a mean of 0.01 eV (2% of their mean size) and at most 0.03 eV, and adsorption energies by a mean of 0.04 eV (1% or less of their mean size) and at most 0.14 eV. In 1 case the larger cell gave no barrier. In one more the two cells' lowest sites were unlike structures, 2.8 eV apart.", "In 11 random cases on flat metals, a wider cell changed barriers by a mean of 0.01 eV (3% of their mean size) and at most 0.07 eV, and adsorption energies by a mean of 0.04 eV (1% of their mean size) and at most 0.11 eV. In one more the two cells' lowest sites were unlike structures, 1.1 eV apart."], "meanings": "An adsorption energy is from the clean slab and the free atom, and is negative where the atom binds. A barrier for hopping is the highest saddle on the lowest route that was found from the adatom's lowest site to a copy of it, less that site's energy. A structure counts as rearranged, and not as a site, if an atom of the slab has left its place, or if the adatom lies over 2 Å below where it would touch the slab from above (by covalent radii).", "energies_eV": {"barrier for hopping, in the easiest direction": {"r²SCAN+rVV10": 0.732, "PBEsol": 0.736, "RPBE": 0.716}, "adsorption energy": {"r²SCAN+rVV10": -6.524, "PBEsol": -7.245, "RPBE": -6.098}}, "agreement_between_methods": ["The barrier for hopping spans 0.020 eV among these 3 methods, or 3% of their mean size.", "The adsorption energy spans 1.147 eV among these 3 methods, or 17% of their mean size.", "They agree on the sign of each energy that more than one of them gives."], "rates_per_second": {"about": "At 25, 100, 250 and 400 °C, for crossing one copy of that saddle from the site that its barrier counts from, by transition-state theory with no tunnelling or recrossing. Every method takes r²SCAN+rVV10's prefactors, which treat the adatom alone, on a held slab, as a quantum harmonic oscillator. The prefactors haven't been checked against measurements, and an error of 0.1 eV in a barrier changes a rate 49-fold at 25 °C and 5.6-fold at 400 °C.", "hopping, in the easiest direction": {"prefactor": "2.2e12, 2.2e12, 2.2e12, 2.2e12 (from vibrations of 2.1, 3.2 and 5.1 THz at the site, and 3.0 and 5.0 THz across the saddle)", "r²SCAN+rVV10": "9.2e-1, 2.8e2, 1.9e5, 7.2e6", "PBEsol": "7.9e-1, 2.5e2, 1.8e5, 6.7e6", "RPBE": "1.7e0, 4.6e2, 2.7e5, 9.4e6", "fastest_over_slowest": "2.2, 1.9, 1.6, 1.4"}}, "routes_in_r²SCAN+rVV10": {"barrier for hopping, in the easiest direction": "Routes of this height span the whole plane. On the corrected potential one of them has 1 move, of 2.8 Å, and advances by (2.8, 0.0) Å."}, "sites_and_saddles_in_r²SCAN+rVV10": {"lowest site": {"place": "a long bridge (the lattice's own site)", "nearest_neighbours_A": "2 Ta at 2.48, 2 Ta at 2.76", "height_over_the_clean_slab's_outermost_atom_A": 1.7, "most_displaced_atom_of_the_slab": "Ta, by 0.14 Å", "adatom's_Bader_charge_e": -0.65, "adatom's_Hirshfeld_moment_muB": 0.0, "change_in_the_work_function_eV": -0.36, "atoms_around_the_adatom_A": "W 0.00 0.00 0.00; Ta 1.00 1.41 -1.78; Ta -1.00 -1.41 -1.78; Ta -1.86 1.32 -1.56; Ta 1.86 -1.32 -1.56; Ta 0.00 0.00 -4.05"}, "saddle of the hop": {"energy_over_the_lowest_site_eV": 0.732, "place": "a short bridge", "nearest_neighbours_A": "2 Ta at 2.43", "height_over_the_clean_slab's_outermost_atom_A": 1.81, "most_displaced_atom_of_the_slab": "Ta, by 0.19 Å", "adatom's_Bader_charge_e": -0.56, "adatom's_Hirshfeld_moment_muB": 0.22, "cell's_moment_muB": 0.14, "change_in_the_work_function_eV": -0.38, "adatom's_rough_share_of_the_motion_along_the_path": 0.88, "atoms_around_the_adatom_A": "W 0.00 0.00 0.00; Ta 0.51 -1.43 -1.90; Ta -0.51 1.43 -1.90; Ta 2.24 1.22 -1.68; Ta -2.24 -1.22 -1.68; Ta 3.35 -1.35 -1.77; Ta -3.35 1.35 -1.77"}}, "clean_surface": {"work_function_eV": {"r²SCAN+rVV10": 5.06, "PBEsol": 4.91, "RPBE": 4.71}, "top_layer's_d_band_centre_from_the_Fermi_level_eV": {"r²SCAN+rVV10": {"Ta": 1.24}}}, "free_atom": {"moment_muB": {"r²SCAN+rVV10": 6.0, "PBEsol": 6.0, "RPBE": 6.0}, "note": "Each is that method's lowest state, while the real atom has 4 unpaired electrons (by ASE's table)."}, "run_times": ["r²SCAN+rVV10 relaxation of a bulk metal in the DFT code (1 atoms): 12 s on 8 vCPUs (AMD EPYC).", "r²SCAN+rVV10 relaxation of a clean slab (64 atoms): 818 s on 16 vCPUs (AMD EPYC).", "search for sites and paths on the learned potential PET-MAD-S v1.6.0 (65 atoms): 140 s on 8 vCPUs (AMD EPYC).", "r²SCAN+rVV10 single points that steer the search in the DFT code, 3 runs (65 atoms): 530 to 820 s each on 16 vCPUs (AMD EPYC, Intel Xeon, Intel Xeon 6975P-C).", "search for sites and paths on the learned potential PET-OMAD-S v1.0.0, corrected to the DFT points so far, 3 runs (65 atoms): 93 to 210 s each on 8 vCPUs (AMD EPYC).", "r²SCAN+rVV10 points that settle a minimum, and its search for lower states, in the DFT code (65 atoms): 2,748 s on 16 vCPUs (AMD EPYC 9755).", "r²SCAN+rVV10 points that settle a saddle, and its search for lower states, in the DFT code (65 atoms): 5,462 s on 16 vCPUs (Intel Xeon).", "r²SCAN+rVV10 single point of a clean slab, with the search for lower states, in the DFT code (64 atoms): 825 s on 16 vCPUs (AMD EPYC).", "r²SCAN+rVV10 states of a free atom in the DFT code (1 atoms): 31 s on 8 vCPUs (AMD EPYC).", "r²SCAN+rVV10 single points for the adatom's vibrations in the DFT code, 2 runs (65 atoms): 686 to 2,352 s each on 16 vCPUs (AMD EPYC, AMD EPYC 9755).", "PBEsol relaxation of a bulk metal in the DFT code (1 atoms): 8 s on 8 vCPUs (AMD EPYC).", "PBEsol relaxation of a clean slab, 2 runs (64 atoms): 75 to 944 s each on 16 vCPUs (AMD EPYC, AMD EPYC 9755).", "PBEsol single point of a clean slab, with the search for lower states, in the DFT code (64 atoms): 721 s on 16 vCPUs (Intel Xeon).", "PBEsol states of a free atom in the DFT code (1 atoms): 13 s on 8 vCPUs (AMD EPYC).", "PBEsol points that settle a minimum, and its search for lower states, in the DFT code (65 atoms): 583 s on 16 vCPUs (AMD EPYC).", "PBEsol points that settle a saddle, and its search for lower states, in the DFT code (65 atoms): 740 s on 16 vCPUs (AMD EPYC).", "RPBE relaxation of a bulk metal in the DFT code (1 atoms): 9 s on 8 vCPUs (AMD EPYC).", "RPBE relaxation of a clean slab, 2 runs (64 atoms): 109 to 583 s each on 16 vCPUs (AMD EPYC, Intel Xeon).", "RPBE single point of a clean slab, with the search for lower states, in the DFT code (64 atoms): 486 s on 16 vCPUs (AMD EPYC).", "RPBE states of a free atom in the DFT code (1 atoms): 13 s on 8 vCPUs (AMD EPYC).", "RPBE points that settle a minimum, and its search for lower states, in the DFT code (65 atoms): 2,537 s on 16 vCPUs (Intel Xeon).", "RPBE points that settle a saddle, and its search for lower states, in the DFT code (65 atoms): 1,439 s on 16 vCPUs (AMD EPYC 9755)."]}